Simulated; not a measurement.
{"formula": "Ti5In2Sb", "space_group": "I4/mmm", "property": "Bader charges", "method": {"name": "r²SCAN, with Bader's analysis of the density", "program": "our DFT code", "known_error": "In our tests on over 100 crystals, our DFT code's and VASP's mean charges of an element differed by 0.01 e in the median, and by about 0.3 e at most, in perchlorates, where our DFT code's match a calculation with all the electrons."}, "notes": ["Sites are numbered by element in the order of the structure's list, and are given only where an element's atoms differ by 0.05 e or more.", "A Bader charge is not an oxidation state: in a salt it's usually smaller, and in an alloy it also counts how the atoms share the space.", "Our own script averages the atoms' charges, and gives any maximum of the density on a bond between two like atoms of a non-metal or metalloid to those atoms.", "Electrons between the atoms, as in an electride, count as an atom's unless the density has a maximum there.", "The values leave out spin–orbit coupling."], "values": {"mean_charges_e": {"Ti": 0.69, "In": -0.85, "Sb": -1.76}, "charges_of_unlike_sites_e": {"Ti1": 0.6, "Ti2": 0.72}, "mean_basin_volumes_Å3": {"Ti": 14.0, "In": 24.1, "Sb": 28.2}}, "structure": {"cell": {"a": 4.168, "c": 16.857}, "sites": [["Ti", "2a", 0, 0, 0], ["Ti", "8g", 0, 0.5, 0.1199], ["In", "4e", 0, 0, 0.2486], ["Sb", "2b", 0, 0, 0.5]], "relaxed_in": "r²SCAN", "starting_structure": "a calculated one from the Alexandria database"}, "ground_state": {"method": "r²SCAN", "program": "our DFT code", "energy_above_hull_meV_per_atom": 12, "magnetic_order": "none"}, "run_times": {"this_property": ["Our DFT code, r²SCAN single point with Bader charges (8 atoms, 576 k-points): 19 s on 4 vCPUs (AMD EPYC)."]}}